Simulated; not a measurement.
{"formula": "FeVSe4", "space_group": "Cm", "property": "band gap", "method": {"name": "HSE06, without phonons or spin–orbit coupling", "program": "dft", "known_error": "In our tests HSE06 left no gap in two magnets that are measured to have one of about 1 eV or more."}, "notes": ["The calculation keeps the crystal's symmetry, so it could miss a gap that needs orbitals or charges to order, or atoms to pair.", "The remaining notes are on the crystal's structure and ground state.", "Without a U, r²SCAN+rVV10 can turn an insulating sulfide or selenide with moments into a metal, as r²SCAN did GaV₄S₈ in our tests, though most such metals had no gap in HSE06 either.", "r²SCAN+rVV10 can give a metal moments that are too large, or that the real one lacks, and can choose the wrong order."], "caution": "Some of these results are doubtful; see the notes after them.", "structure": {"cell": {"a": 12.999, "b": 3.359, "c": 5.803, "beta": 112.02}, "sites": [["Fe", "2a", 0, 0, 0], ["V", "2a", 0.4899, 0, 0.5878], ["Se", "2a", 0.1, 0, 0.4524], ["Se", "2a", 0.3926, 0, 0.1125], ["Se", "2a", 0.6322, 0, 0.987], ["Se", "2a", 0.8555, 0, 0.5949]], "relaxed_in": "r²SCAN+rVV10", "starting_structure": "a guess, made by putting other elements into another crystal's structure, and relaxing or resizing it with learned potentials"}, "values": {"band_gap_eV": 0.0}, "ground_state": {"method": "r²SCAN+rVV10", "program": "dft", "energy_above_hull_meV_per_atom": 45, "band_gap_eV": 0.0, "magnetic_order": "ferrimagnetic", "kind_of_order_is_decided_in_this_method": false}, "notes_on_the_results": {"notes": ["Neither spin has a gap at the Fermi level in HSE06.", "The moments change markedly in HSE06: one on Fe is 2.86 μB, against 1.80 μB in r²SCAN+rVV10.", "The remaining notes are on the crystal's structure and ground state.", "The magnetic order is undecided, since the lowest states are too close to rank with confidence."]}, "run_times": {"this_property": ["HSE06 single point with band energies (6 atoms, 135 k-points, bands at 11 k-points, spin-polarised): 8.3 min on 16 vCPUs (AMD EPYC).", "PBEsol+U single point, 8 runs (6 atoms, 36 k-points, spin-polarised): 8 to 17 s each on 4 vCPUs (AMD EPYC), summing to 1.9 min.", "PBEsol+U search for the lowest filling of the orbitals (6 atoms, 36 k-points, spin-polarised, light settings): 37 s on 4 vCPUs (AMD EPYC).", "HSE06 single point (6 atoms, 135 k-points, spin-polarised): 3.9 min on 16 vCPUs (AMD EPYC).", "Together these used 3.4 vCPU-hours."]}}